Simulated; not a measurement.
{"material": "amorphous Be₀.₆Zr₀.₄O₁.₄ on InP", "family": "amorphous insulators on silicon, germanium and other cubic channels", "design": {"channel": "InP", "host": "Be", "guest": "Zr", "share": 0.4, "nitrogen": 0}, "what": "one periodic stack of amorphous Be₀.₆Zr₀.₄O₁.₄ and InP(001), with two interfaces", "formula": "Be42In48Zr28O110P40", "method": "A stack is periodic, with two abrupt interfaces on InP(001), and has no native oxide, interlayer, hydrogen or fixed charge. Both of the channel's faces end in In. The insulator has just enough extra anions to take the electrons of the faces' cut bonds. The insulator was melted and quenched between the faces by the learned potential PET-MAD, with every mass set to 25 u, under restraints that keep the channel whole, its back bonds free of anions, the anions apart and the film unpolarised. Then r²SCAN relaxed it for up to about eight steps at one k-point, with the channel's inner planes held, and lined up the two sides by the potentials at their atoms. The insulator's edges are medians over 6 cells of the glass alone, which PET-MAD quenched and r²SCAN relaxed. They are from PBE0 with 1/ε∞ of exact exchange, in one snapshot of PET-MAD's zero-point and 300 K vibrations. The channel's edges are HSE06's at r²SCAN's lattice, with the valence edge raised as spin–orbit coupling raises r²SCAN's. The code is our DFT code, but for the channel's lattice and spin–orbit shift and the glass's ε∞, which are VASP's.", "check_against_measurements": {"summary": "This method failed its check, against internal photoemission from one group on 12 channels and photoemission from seven groups on silicon. Between channels, a change in the insulator's conduction edge over the channel's valence edge was 0.68 eV off (root mean square), where 0.5 was allowed and predicting no change gives 0.70. A change of insulator was 0.69 eV off for electrons, against 0.64, and 0.87 for holes, against 0.92. Without silica, both were about twice as far off as predicting no change. Against internal photoemission, the conduction edges of insulators other than silica lay 0.5 eV too low on silicon, on average, and 0.5 eV too high on germanium. Barriers for holes were 0.7 eV too high on average, and Al₂O₃'s and HfO₂'s on silicon 0.9 to 2.3 eV too high. Nine of the alloy channels weren't compared, SiGe among them. The channel's gap, which the barrier for electrons subtracts, is unchecked, as are the density, the permittivity and the bonds.", "properties": {}}, "caveats": ["The potential feels no long-range field, and it sets where the ions near the interface end up, and so the interface's dipole. Melting eight pairs again in r²SCAN moved their mean barriers by up to 0.7 eV, and the standard errors leave that out.", "A stack has a gap if r²SCAN gives it over 0.3 eV at its one k-point. The others are averaged in, and the mean is unsound if they are the majority.", "By our own rule, a cell is partly crystallised if its cations' strongest Bragg peak is over half a perfect crystal's. Glassy ones have 0.15 to 0.4 of it, and some lie between.", "The hybrid's gaps of these glasses can miss those of real films by about 2 eV either way. Silica's is 9.9 eV against a measured 8.9 (Afanas'ev and Stesmans, 2000)."], "this_stack": {"electron_barrier_ev": 2.633, "hole_barrier_ev": 2.486, "r2scan_gap_at_one_k_point_ev": 1.906}, "mean_of_all_stacks": {"electron_barrier_ev": 2.793, "hole_barrier_ev": 2.324, "percent_with_a_gap": 100.0}, "partly_crystallised": false, "strongest_bragg_peak_of_the_cations": 0.182, "mean_atom_of_the_channel_faces": {"bonds_to_insulator_anions": 2.438, "bonds_to_insulator_cations": 0.188, "bonds_along_the_face": 0.0, "share_with_under_four_bonds": 0.0}, "largest_force_left_ev_angstrom": 0.1, "quench_ps": 13.8, "structure_from_learned_potential": {"lattice_angstrom": [[11.81, 0.0, 0.0], [0.0, 11.81, 0.0], [0.0, 0.0, 31.4]], "sites_fractional": [["In", 0.9966, 0.0011, 0.4647], ["In", 0.2636, 0.2255, 0.4781], ["In", 0.0224, 0.5063, 0.4749], ["In", 0.2537, 0.7497, 0.4781], ["In", 0.5024, 0.9829, 0.4667], ["In", 0.7188, 0.2232, 0.4575], ["In", 0.486, 0.4833, 0.4669], ["In", 0.7741, 0.7719, 0.4784], ["P", 0.1355, 0.365, 0.4289], ["P", 0.3769, 0.1147, 0.4232], ["P", 0.1274, 0.8643, 0.4268], ["P", 0.377, 0.6303, 0.4248], ["P", 0.6111, 0.3688, 0.4169], ["P", 0.8732, 0.125, 0.4187], ["P", 0.6374, 0.8647, 0.4235], ["P", 0.8791, 0.6242, 0.4306], ["In", 0.0064, 0.256, 0.3772], ["In", 0.2453, 0.9949, 0.3773], ["In", 0.9978, 0.7445, 0.378], ["In", 0.2492, 0.4989, 0.379], ["In", 0.4899, 0.2403, 0.3731], ["In", 0.7476, 0.9957, 0.3746], ["In", 0.5023, 0.749, 0.3765], ["In", 0.7514, 0.5027, 0.3783], ["P", 0.125, 0.125, 0.3291], ["P", 0.375, 0.375, 0.3291], ["P", 0.125, 0.625, 0.3291], ["P", 0.375, 0.875, 0.3291], ["P", 0.625, 0.125, 0.3291], ["P", 0.875, 0.375, 0.3291], ["P", 0.625, 0.625, 0.3291], ["P", 0.875, 0.875, 0.3291], ["In", 0.0, 0.0, 0.2821], ["In", 0.25, 0.25, 0.2821], ["In", 0.0, 0.5, 0.2821], ["In", 0.25, 0.75, 0.2821], ["In", 0.5, 0.0, 0.2821], ["In", 0.75, 0.25, 0.2821], ["In", 0.5, 0.5, 0.2821], ["In", 0.75, 0.75, 0.2821], ["P", 0.125, 0.375, 0.2351], ["P", 0.375, 0.125, 0.2351], ["P", 0.125, 0.875, 0.2351], ["P", 0.375, 0.625, 0.2351], ["P", 0.625, 0.375, 0.2351], ["P", 0.875, 0.125, 0.2351], ["P", 0.625, 0.875, 0.2351], ["P", 0.875, 0.625, 0.2351], ["In", 0.0, 0.25, 0.1881], ["In", 0.25, 0.0, 0.1881], ["In", 0.0, 0.75, 0.1881], ["In", 0.25, 0.5, 0.1881], ["In", 0.5, 0.25, 0.1881], ["In", 0.75, 0.0, 0.1881], ["In", 0.5, 0.75, 0.1881], ["In", 0.75, 0.5, 0.1881], ["P", 0.125, 0.125, 0.141], ["P", 0.375, 0.375, 0.141], ["P", 0.125, 0.625, 0.141], ["P", 0.375, 0.875, 0.141], ["P", 0.625, 0.125, 0.141], ["P", 0.875, 0.375, 0.141], ["P", 0.625, 0.625, 0.141], ["P", 0.875, 0.875, 0.141], ["In", 0.0052, 0.9955, 0.0913], ["In", 0.2528, 0.2475, 0.0934], ["In", 0.9926, 0.5101, 0.0956], ["In", 0.2461, 0.7567, 0.0904], ["In", 0.5035, 0.9959, 0.0946], ["In", 0.7492, 0.2484, 0.0933], ["In", 0.5025, 0.496, 0.0948], ["In", 0.7502, 0.7548, 0.0931], ["P", 0.1269, 0.3896, 0.0535], ["P", 0.3844, 0.1231, 0.0486], ["P", 0.1284, 0.8828, 0.0385], ["P", 0.3858, 0.6258, 0.0477], ["P", 0.6215, 0.3712, 0.0459], ["P", 0.874, 0.1225, 0.0442], ["P", 0.6279, 0.8785, 0.0447], ["P", 0.8792, 0.6364, 0.0444], ["In", 0.9941, 0.2736, 0.0106], ["In", 0.2953, 0.9914, 0.9944], ["In", 0.0066, 0.7428, 0.989], ["In", 0.2595, 0.502, 0.004], ["In", 0.492, 0.2548, 0.9965], ["In", 0.7248, 0.0292, 0.996], ["In", 0.5255, 0.7245, 0.9993], ["In", 0.753, 0.4981, 0.0044], ["O", 0.111, 0.1929, 0.5685], ["O", 0.2489, 0.1269, 0.9493], ["O", 0.576, 0.7492, 0.851], ["Be", 0.8544, 0.6015, 0.9108], ["O", 0.1374, 0.9549, 0.6627], ["Zr", 0.7865, 0.0657, 0.8785], ["O", 0.9131, 0.7406, 0.8069], ["Zr", 0.1122, 0.783, 0.6799], ["O", 0.2567, 0.4664, 0.791], ["O", 0.6252, 0.0167, 0.7196], ["O", 0.6847, 0.7123, 0.5312], ["Zr", 0.65, 0.5091, 0.7624], ["O", 0.3371, 0.0228, 0.7371], ["Be", 0.0149, 0.967, 0.6417], ["O", 0.7357, 0.4591, 0.5979], ["O", 0.55, 0.3737, 0.7733], ["O", 0.6528, 0.6955, 0.6225], ["Be", 0.2207, 0.6648, 0.5777], ["O", 0.8695, 0.3785, 0.9797], ["O", 0.8873, 0.6248, 0.6106], ["Be", 0.6295, 0.3739, 0.6048], ["Be", 0.44, 0.87, 0.9367], ["Zr", 0.738, 0.7286, 0.8212], ["Zr", 0.2003, 0.3552, 0.6527], ["Zr", 0.6485, 0.1725, 0.553], ["O", 0.3263, 0.1792, 0.5374], ["O", 0.125, 0.1137, 0.4852], ["O", 0.5982, 0.777, 0.7025], ["Be", 0.5312, 0.8758, 0.8614], ["Be", 0.2561, 0.7415, 0.9514], ["Zr", 0.198, 0.5238, 0.7358], ["O", 0.9544, 0.0722, 0.6257], ["O", 0.8616, 0.4059, 0.6644], ["Zr", 0.5059, 0.1057, 0.909], ["Be", 0.0741, 0.8756, 0.9023], ["O", 0.318, 0.2191, 0.6841], ["Be", 0.3656, 0.952, 0.8518], ["Zr", 0.8995, 0.2206, 0.6566], ["Be", 0.8523, 0.8353, 0.9102], ["O", 0.0689, 0.8459, 0.8513], ["Be", 0.2527, 0.0557, 0.9084], ["O", 0.4095, 0.856, 0.8873], ["Be", 0.4879, 0.6884, 0.8183], ["O", 0.256, 0.5319, 0.6663], ["O", 0.7513, 0.0372, 0.5635], ["Be", 0.7143, 0.4522, 0.8637], ["O", 0.9632, 0.8356, 0.6448], ["Zr", 0.9206, 0.4499, 0.5923], ["Zr", 0.5987, 0.2462, 0.8134], ["O", 0.7753, 0.9345, 0.939], ["O", 0.3672, 0.6902, 0.836], ["O", 0.0783, 0.4599, 0.6251], ["O", 0.7667, 0.6422, 0.7665], ["O", 0.1277, 0.1356, 0.7356], ["O", 0.5114, 0.1057, 0.585], ["O", 0.3531, 0.4232, 0.5079], ["O", 0.6882, 0.569, 0.8384], ["O", 0.2333, 0.7244, 0.902], ["O", 0.1759, 0.5863, 0.4925], ["Be", 0.3183, 0.7632, 0.7366], ["O", 0.8441, 0.6733, 0.6917], ["Be", 0.6862, 0.7648, 0.5784], ["O", 0.1701, 0.6858, 0.6236], ["Be", 0.3709, 0.7216, 0.8867], ["O", 0.4547, 0.2698, 0.9281], ["O", 0.9575, 0.0805, 0.5386], ["O", 0.1588, 0.3665, 0.7178], ["O", 0.8493, 0.8977, 0.8615], ["O", 0.6161, 0.1392, 0.9643], ["Zr", 0.4369, 0.7586, 0.5546], ["O", 0.327, 0.3375, 0.9898], ["O", 0.5374, 0.637, 0.7761], ["Zr", 0.6016, 0.6178, 0.9052], ["O", 0.9605, 0.4707, 0.5337], ["Be", 0.516, 0.4581, 0.6774], ["Zr", 0.2841, 0.056, 0.6702], ["Zr", 0.1176, 0.5829, 0.9129], ["O", 0.6037, 0.1136, 0.4928], ["O", 0.6632, 0.2402, 0.6154], ["O", 0.3481, 0.8173, 0.9704], ["O", 0.5585, 0.2177, 0.6997], ["O", 0.2961, 0.3257, 0.5992], ["Be", 0.2588, 0.5165, 0.5196], ["Be", 0.3362, 0.2848, 0.836], ["Zr", 0.124, 0.4252, 0.8267], ["O", 0.3518, 0.0739, 0.8761], ["O", 0.6451, 0.16, 0.8681], ["O", 0.9404, 0.2745, 0.7243], ["Be", 0.5033, 0.3517, 0.8926], ["O", 0.2392, 0.3211, 0.8669], ["O", 0.8634, 0.1886, 0.9107], ["Zr", 0.4967, 0.9745, 0.7623], ["O", 0.4278, 0.8138, 0.7525], ["O", 0.0769, 0.238, 0.663], ["Be", 0.1275, 0.5682, 0.6483], ["Be", 0.6931, 0.8474, 0.7281], ["O", 0.4441, 0.9828, 0.6591], ["O", 0.2238, 0.473, 0.9388], ["O", 0.2544, 0.923, 0.8222], ["O", 0.2619, 0.7594, 0.5469], ["O", 0.7437, 0.3533, 0.8287], ["Be", 0.8802, 0.3905, 0.7114], ["O", 0.2227, 0.7033, 0.7633], ["O", 0.0739, 0.6123, 0.695], ["O", 0.4612, 0.2968, 0.8499], ["Zr", 0.5779, 0.1152, 0.6488], ["Be", 0.1451, 0.9639, 0.8499], ["Be", 0.7377, 0.9956, 0.6876], ["Zr", 0.935, 0.6463, 0.7489], ["Zr", 0.9187, 0.3478, 0.9192], ["O", 0.4204, 0.8502, 0.4992], ["O", 0.7996, 0.8331, 0.5891], ["Zr", 0.4115, 0.4359, 0.5757], ["O", 0.1609, 0.9695, 0.9009], ["O", 0.4931, 0.6, 0.5451], ["O", 0.0697, 0.2873, 0.9497], ["Be", 0.8887, 0.7583, 0.6118], ["O", 0.6412, 0.6, 0.9697], ["O", 0.6293, 0.5123, 0.6972], ["O", 0.0402, 0.4343, 0.8852], ["O", 0.9961, 0.7986, 0.7264], ["Be", 0.3863, 0.1145, 0.5739], ["O", 0.5947, 0.443, 0.8928], ["Be", 0.7444, 0.9471, 0.5993], ["Zr", 0.2106, 0.7393, 0.8257], ["O", 0.7406, 0.2917, 0.5182], ["O", 0.0442, 0.5208, 0.7718], ["O", 0.6475, 0.8373, 0.7751], ["Be", 0.0797, 0.2493, 0.7154], ["O", 0.418, 0.427, 0.7075], ["O", 0.7616, 0.131, 0.6831], ["Be", 0.2386, 0.203, 0.5773], ["O", 0.645, 0.5026, 0.4998], ["Zr", 0.4213, 0.2787, 0.7344], ["Be", 0.0753, 0.1305, 0.5288], ["Be", 0.9852, 0.1559, 0.5837], ["Zr", 0.8556, 0.2851, 0.7862], ["O", 0.7853, 0.7109, 0.8977], ["O", 0.7996, 0.8935, 0.7062], ["O", 0.6164, 0.9599, 0.8881], ["O", 0.0179, 0.2856, 0.814], ["O", 0.1666, 0.6654, 0.9746], ["Be", 0.9462, 0.8371, 0.8364], ["O", 0.5189, 0.4357, 0.6282], ["O", 0.5625, 0.3527, 0.5556], ["O", 0.5678, 0.8068, 0.9429], ["Be", 0.6553, 0.8894, 0.9261], ["O", 0.8757, 0.1293, 0.8274], ["O", 0.7221, 0.1971, 0.766], ["O", 0.6723, 0.9658, 0.641], ["Be", 0.6644, 0.3962, 0.5269], ["O", 0.2925, 0.1007, 0.6086], ["O", 0.9625, 0.6054, 0.939], ["O", 0.9136, 0.2715, 0.596], ["O", 0.8682, 0.9112, 0.4993], ["O", 0.4035, 0.7253, 0.6217], ["Be", 0.8866, 0.8069, 0.6914], ["O", 0.9791, 0.8322, 0.9309], ["O", 0.4432, 0.9983, 0.9517], ["O", 0.5028, 0.1473, 0.7767], ["Be", 0.0044, 0.1567, 0.828], ["Be", 0.6709, 0.1508, 0.7236], ["O", 0.1021, 0.0752, 0.8279], ["O", 0.443, 0.6344, 0.9129], ["Be", 0.2993, 0.6721, 0.6498], ["Zr", 0.7466, 0.5773, 0.6501], ["O", 0.5629, 0.849, 0.581], ["O", 0.3056, 0.2389, 0.7895], ["O", 0.2758, 0.5477, 0.5675], ["Be", 0.6187, 0.6021, 0.5288], ["O", 0.8161, 0.4338, 0.7506], ["O", 0.481, 0.953, 0.8242], ["Zr", 0.2246, 0.0923, 0.7807], ["Zr", 0.2413, 0.2957, 0.9346], ["O", 0.2837, 0.7578, 0.6893], ["Be", 0.8571, 0.9993, 0.5364], ["Be", 0.5461, 0.7502, 0.7491], ["O", 0.8115, 0.4792, 0.8995], ["Zr", 0.5335, 0.8261, 0.6461], ["O", 0.1291, 0.5986, 0.8471]]}, "structure_after_r2scan": {"lattice_angstrom": [[11.81, 0.0, 0.0], [0.0, 11.81, 0.0], [0.0, 0.0, 31.4]], "sites_fractional": [["In", 0.9932, 0.0012, 0.4661], ["In", 0.2592, 0.2257, 0.4786], ["In", 0.022, 0.5073, 0.4727], ["In", 0.2514, 0.749, 0.4774], ["In", 0.4999, 0.9825, 0.4667], ["In", 0.7188, 0.2301, 0.4603], ["In", 0.4878, 0.4787, 0.47], ["In", 0.7679, 0.7737, 0.4796], ["P", 0.1349, 0.3639, 0.4284], ["P", 0.3745, 0.1154, 0.4238], ["P", 0.1246, 0.8657, 0.4271], ["P", 0.3793, 0.6279, 0.4263], ["P", 0.6102, 0.3697, 0.4174], ["P", 0.871, 0.1273, 0.4203], ["P", 0.6359, 0.8656, 0.4235], ["P", 0.8758, 0.6266, 0.431], ["In", 0.0051, 0.2545, 0.3773], ["In", 0.2446, 0.9948, 0.3775], ["In", 0.9968, 0.7446, 0.3781], ["In", 0.2508, 0.4993, 0.3797], ["In", 0.49, 0.2398, 0.3736], ["In", 0.7481, 0.9973, 0.3753], ["In", 0.5013, 0.7477, 0.3771], ["In", 0.7509, 0.5028, 0.3786], ["P", 0.125, 0.125, 0.3291], ["P", 0.375, 0.375, 0.3291], ["P", 0.125, 0.625, 0.3291], ["P", 0.375, 0.875, 0.3291], ["P", 0.625, 0.125, 0.3291], ["P", 0.875, 0.375, 0.3291], ["P", 0.625, 0.625, 0.3291], ["P", 0.875, 0.875, 0.3291], ["In", 0.0, 0.0, 0.2821], ["In", 0.25, 0.25, 0.2821], ["In", 0.0, 0.5, 0.2821], ["In", 0.25, 0.75, 0.2821], ["In", 0.5, 0.0, 0.2821], ["In", 0.75, 0.25, 0.2821], ["In", 0.5, 0.5, 0.2821], ["In", 0.75, 0.75, 0.2821], ["P", 0.125, 0.375, 0.2351], ["P", 0.375, 0.125, 0.2351], ["P", 0.125, 0.875, 0.2351], ["P", 0.375, 0.625, 0.2351], ["P", 0.625, 0.375, 0.2351], ["P", 0.875, 0.125, 0.2351], ["P", 0.625, 0.875, 0.2351], ["P", 0.875, 0.625, 0.2351], ["In", 0.0, 0.25, 0.1881], ["In", 0.25, 0.0, 0.1881], ["In", 0.0, 0.75, 0.1881], ["In", 0.25, 0.5, 0.1881], ["In", 0.5, 0.25, 0.1881], ["In", 0.75, 0.0, 0.1881], ["In", 0.5, 0.75, 0.1881], ["In", 0.75, 0.5, 0.1881], ["P", 0.125, 0.125, 0.141], ["P", 0.375, 0.375, 0.141], ["P", 0.125, 0.625, 0.141], ["P", 0.375, 0.875, 0.141], ["P", 0.625, 0.125, 0.141], ["P", 0.875, 0.375, 0.141], ["P", 0.625, 0.625, 0.141], ["P", 0.875, 0.875, 0.141], ["In", 0.0017, 0.9986, 0.0911], ["In", 0.25, 0.2498, 0.0933], ["In", 0.9914, 0.5108, 0.0952], ["In", 0.2421, 0.7592, 0.0904], ["In", 0.4997, 0.0002, 0.094], ["In", 0.747, 0.25, 0.0929], ["In", 0.5001, 0.4982, 0.0945], ["In", 0.7475, 0.757, 0.0931], ["P", 0.1227, 0.3889, 0.0518], ["P", 0.3819, 0.1294, 0.0475], ["P", 0.1236, 0.8864, 0.0381], ["P", 0.3789, 0.6266, 0.0479], ["P", 0.6172, 0.3718, 0.0451], ["P", 0.8696, 0.1245, 0.0428], ["P", 0.6259, 0.883, 0.0444], ["P", 0.8754, 0.6382, 0.0442], ["In", 0.986, 0.2778, 0.0081], ["In", 0.2879, 0.998, 0.9943], ["In", 0.9983, 0.7478, 0.9887], ["In", 0.2532, 0.5044, 0.0028], ["In", 0.4861, 0.2612, 0.9937], ["In", 0.7195, 0.0333, 0.994], ["In", 0.5141, 0.7348, 0.001], ["In", 0.7469, 0.5023, 0.0046], ["O", 0.104, 0.195, 0.5698], ["O", 0.2399, 0.1334, 0.9488], ["O", 0.5651, 0.749, 0.8518], ["Be", 0.8418, 0.6076, 0.9105], ["O", 0.1245, 0.9539, 0.663], ["Zr", 0.7745, 0.0697, 0.8746], ["O", 0.9021, 0.7331, 0.8064], ["Zr", 0.0963, 0.7807, 0.6782], ["O", 0.2462, 0.4714, 0.7902], ["O", 0.6083, 0.0259, 0.7183], ["O", 0.6699, 0.7155, 0.5306], ["Zr", 0.6394, 0.5212, 0.7622], ["O", 0.3205, 0.0281, 0.7372], ["Be", 0.0027, 0.9675, 0.6416], ["O", 0.7226, 0.4513, 0.5873], ["O", 0.5421, 0.3843, 0.7696], ["O", 0.6407, 0.6915, 0.621], ["Be", 0.2115, 0.662, 0.5767], ["O", 0.8597, 0.3817, 0.9772], ["O", 0.8744, 0.622, 0.6063], ["Be", 0.6179, 0.3672, 0.6038], ["Be", 0.4307, 0.8763, 0.9369], ["Zr", 0.7247, 0.7434, 0.8189], ["Zr", 0.1874, 0.3539, 0.6531], ["Zr", 0.6399, 0.1734, 0.5526], ["O", 0.3202, 0.1798, 0.5383], ["O", 0.1201, 0.1151, 0.4866], ["O", 0.5809, 0.7649, 0.7029], ["Be", 0.5182, 0.8789, 0.861], ["Be", 0.2471, 0.7461, 0.9522], ["Zr", 0.1864, 0.5278, 0.7352], ["O", 0.9441, 0.0742, 0.6263], ["O", 0.8379, 0.4122, 0.6616], ["Zr", 0.4986, 0.1107, 0.9079], ["Be", 0.0645, 0.8784, 0.9017], ["O", 0.3001, 0.2152, 0.6844], ["Be", 0.3539, 0.9583, 0.8514], ["Zr", 0.8827, 0.2218, 0.656], ["Be", 0.8403, 0.8382, 0.9095], ["O", 0.0559, 0.851, 0.8504], ["Be", 0.2427, 0.0604, 0.9081], ["O", 0.399, 0.8616, 0.8876], ["Be", 0.475, 0.6894, 0.8197], ["O", 0.2425, 0.5322, 0.6661], ["O", 0.7434, 0.0372, 0.5645], ["Be", 0.7065, 0.4675, 0.8594], ["O", 0.9488, 0.8357, 0.6434], ["Zr", 0.914, 0.4494, 0.5889], ["Zr", 0.586, 0.2565, 0.8107], ["O", 0.7666, 0.9398, 0.9365], ["O", 0.3549, 0.6948, 0.8373], ["O", 0.0663, 0.4589, 0.6245], ["O", 0.7432, 0.6822, 0.7568], ["O", 0.1012, 0.1476, 0.7402], ["O", 0.5039, 0.106, 0.5865], ["O", 0.3471, 0.4206, 0.508], ["O", 0.6975, 0.576, 0.8271], ["O", 0.2206, 0.7331, 0.9028], ["O", 0.1732, 0.5862, 0.4914], ["Be", 0.2999, 0.7693, 0.7356], ["O", 0.832, 0.669, 0.6864], ["Be", 0.6722, 0.7656, 0.578], ["O", 0.1575, 0.684, 0.6224], ["Be", 0.3575, 0.7287, 0.8877], ["O", 0.458, 0.2782, 0.9244], ["O", 0.9515, 0.0814, 0.5397], ["O", 0.1449, 0.3708, 0.7179], ["O", 0.8324, 0.894, 0.8575], ["O", 0.6105, 0.1426, 0.962], ["Zr", 0.4289, 0.7573, 0.554], ["O", 0.3231, 0.3428, 0.9854], ["O", 0.5186, 0.6412, 0.7767], ["Zr", 0.5881, 0.6297, 0.9092], ["O", 0.9613, 0.468, 0.5316], ["Be", 0.509, 0.4584, 0.6767], ["Zr", 0.276, 0.0496, 0.6694], ["Zr", 0.1051, 0.5894, 0.913], ["O", 0.6004, 0.115, 0.4927], ["O", 0.6599, 0.2385, 0.6164], ["O", 0.34, 0.8228, 0.971], ["O", 0.5474, 0.2229, 0.6973], ["O", 0.2882, 0.3248, 0.6008], ["Be", 0.2535, 0.5148, 0.5189], ["Be", 0.3254, 0.3005, 0.8327], ["Zr", 0.1113, 0.4345, 0.826], ["O", 0.3425, 0.0796, 0.8761], ["O", 0.6325, 0.1623, 0.8636], ["O", 0.9203, 0.2883, 0.7225], ["Be", 0.4958, 0.3654, 0.8888], ["O", 0.229, 0.3289, 0.8652], ["O", 0.8499, 0.1921, 0.9071], ["Zr", 0.4855, 0.977, 0.7617], ["O", 0.409, 0.8207, 0.7505], ["O", 0.0602, 0.2414, 0.6642], ["Be", 0.116, 0.5668, 0.6475], ["Be", 0.6936, 0.8004, 0.7312], ["O", 0.4337, 0.9782, 0.6599], ["O", 0.2094, 0.4768, 0.9381], ["O", 0.2422, 0.9288, 0.8227], ["O", 0.2546, 0.7575, 0.5467], ["O", 0.733, 0.3617, 0.8267], ["Be", 0.8622, 0.403, 0.7089], ["O", 0.2071, 0.7095, 0.7631], ["O", 0.059, 0.6101, 0.6939], ["O", 0.4507, 0.3146, 0.8461], ["Zr", 0.5719, 0.1126, 0.6491], ["Be", 0.1332, 0.97, 0.8499], ["Be", 0.7187, 0.9859, 0.691], ["Zr", 0.9183, 0.6421, 0.7472], ["Zr", 0.9054, 0.3523, 0.9165], ["O", 0.4149, 0.8506, 0.4991], ["O", 0.7864, 0.8315, 0.5885], ["Zr", 0.404, 0.4328, 0.5755], ["O", 0.1506, 0.9736, 0.9009], ["O", 0.4838, 0.5969, 0.5454], ["O", 0.0574, 0.2905, 0.9467], ["Be", 0.8752, 0.7556, 0.61], ["O", 0.6282, 0.6035, 0.9718], ["O", 0.6196, 0.5157, 0.6962], ["O", 0.0273, 0.4421, 0.8844], ["O", 0.9794, 0.7948, 0.7244], ["Be", 0.3795, 0.1138, 0.5744], ["O", 0.5826, 0.4636, 0.8867], ["Be", 0.7322, 0.9457, 0.5996], ["Zr", 0.1997, 0.7465, 0.8255], ["O", 0.7383, 0.2918, 0.5218], ["O", 0.0342, 0.5254, 0.7722], ["O", 0.6242, 0.8443, 0.7746], ["Be", 0.0617, 0.2577, 0.7158], ["O", 0.4057, 0.4247, 0.704], ["O", 0.7523, 0.1258, 0.6833], ["Be", 0.2323, 0.2032, 0.5779], ["O", 0.6431, 0.4997, 0.5037], ["Zr", 0.409, 0.2785, 0.7316], ["Be", 0.0692, 0.1325, 0.5299], ["Be", 0.9773, 0.1568, 0.5844], ["Zr", 0.8448, 0.2944, 0.7848], ["O", 0.7702, 0.716, 0.8996], ["O", 0.7796, 0.8808, 0.7076], ["O", 0.6055, 0.963, 0.8867], ["O", 0.003, 0.2935, 0.8143], ["O", 0.1579, 0.6685, 0.9748], ["Be", 0.9347, 0.8329, 0.835], ["O", 0.5155, 0.4363, 0.6276], ["O", 0.5511, 0.3452, 0.5563], ["O", 0.5593, 0.8125, 0.9431], ["Be", 0.6463, 0.8942, 0.925], ["O", 0.8627, 0.1343, 0.8235], ["O", 0.7109, 0.2107, 0.7631], ["O", 0.6614, 0.9604, 0.6419], ["Be", 0.6745, 0.4056, 0.5373], ["O", 0.2848, 0.0985, 0.6085], ["O", 0.95, 0.6106, 0.9386], ["O", 0.9054, 0.2721, 0.5959], ["O", 0.8634, 0.9121, 0.5005], ["O", 0.3915, 0.7239, 0.6219], ["Be", 0.872, 0.8046, 0.6893], ["O", 0.9678, 0.8358, 0.9296], ["O", 0.4351, 0.0045, 0.9514], ["O", 0.4923, 0.1523, 0.7756], ["Be", 0.9915, 0.1628, 0.8261], ["Be", 0.6605, 0.1546, 0.7224], ["O", 0.0905, 0.0831, 0.8294], ["O", 0.4285, 0.6438, 0.916], ["Be", 0.2861, 0.6728, 0.6491], ["Zr", 0.7349, 0.5722, 0.6478], ["O", 0.5515, 0.849, 0.5816], ["O", 0.2952, 0.2457, 0.7879], ["O", 0.266, 0.5445, 0.567], ["Be", 0.6108, 0.6013, 0.5301], ["O", 0.8142, 0.4629, 0.749], ["O", 0.4682, 0.9549, 0.8236], ["Zr", 0.2094, 0.1012, 0.7806], ["Zr", 0.2291, 0.3011, 0.932], ["O", 0.2672, 0.7579, 0.6885], ["Be", 0.8497, 0.001, 0.5373], ["Be", 0.5228, 0.7537, 0.7488], ["O", 0.7989, 0.4872, 0.8973], ["Zr", 0.5229, 0.8214, 0.6469], ["O", 0.1201, 0.6053, 0.8474]]}, "definitions": "The barrier for holes is the channel's valence edge less the insulator's, and that for electrons is the insulator's conduction edge less the channel's. By our own rule, the glass's valence edge passes over one filled level for every 20 anions, which in oxides usually puts it 0.2 to 0.7 eV under the highest, and with nitrogen can put it further. Its conduction edge passes over up to as many empty levels that are spread over fewer than ten atoms.", "run_times": ["r²SCAN and HSE06 on the channel's crystal in our DFT code (8 atoms): 28 s on 16 vCPUs (AMD EPYC).", "melt, quench and vibrations of the glass with PET-MAD, 6 runs (120 atoms): 2,564 to 3,360 s each on 4 vCPUs (AMD EPYC).", "r²SCAN relaxation of the glass in our DFT code, 6 runs (120 atoms): 174 to 343 s each on 16 vCPUs (AMD EPYC, Intel Xeon).", "levels of the glass in our DFT code, once with HSE06 and twice with dielectric-dependent PBE0, 6 runs (120 atoms): 174 to 747 s each on 16 vCPUs (AMD EPYC, Intel Xeon).", "melt and quench of the insulator on the channel with PET-MAD, 10 runs (268 atoms): 1,334 to 3,686 s each on 16 vCPUs (AMD EPYC).", "r²SCAN relaxation of the stack in our DFT code, 10 runs (268 atoms): 171 to 715 s each on 16 vCPUs (AMD EPYC, Intel Xeon)."]}